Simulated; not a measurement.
{"material": "amorphous SiO₂/largely crystalline HfO₂ with an oxide layer of 75% Tc and 25% Na", "family": "dipole layers between amorphous silica and largely crystalline hafnia", "design": {"dopant": "Na", "codopant": "Tc", "share": 75}, "added_cations_1e14_per_cm2": {"Na": 1.81, "Tc": 5.44}, "method": "Learned potentials made this structure. NEP89 quenched the two films, and PET-MAD relaxed them, and then, with every mass set to 25 u, melted the middle of the stack at 5000 K, held it at 3200 K for 4.5 ps, cooled it to 1400 K in 9 ps and then to 100 K, and relaxed it. r²SCAN at 500 eV (PAW, Γ point, dipole correction) then relaxed it for up to 12 steps, towards 0.12 eV/Å. Atoms tagged 0 stayed where the potentials put them, and those tagged 2 moved as one body. The undoped stacks' and crystalline oxides' values were calculated beforehand in the DFT code, with the same PAW files. A threshold shift is the vacuum step of a blank, which is the same stack with a layer of HfO₂, less this stack's. In trials with Tc alone, no chain of bonds joined the silica to the hafnia in 8 of 11 cells. The shift of such a cell is that of two separate faces with the oxide between them, and not of a bonded gate stack.", "check_against_measurements": "This method missed its check: for six elements, differences between mean shifts were 0.32 V off, where 0.25 was allowed and predicting no change gives 0.44. That supports a large change's direction, and not its size. The other quantities are unchecked. No measured shift was compared for Na. No measured shift was compared for Tc.", "limits": "There is no silicon channel, gate metal or fixed charge, and the layer was put at the interface by hand. The potentials have no explicit long-range electrostatics. PET-MAD's energies favour large dipoles more than r²SCAN's do, so it probably exaggerates differences between layers. The slab's free faces can set its gap. The melt's height is fixed by an assumed volume for each oxide, which the added thickness mostly repeats.", "note": "This is one small glass. Its step scatters from glass to glass by 0.6 to 1.2 V, depending on the layer, so only the mean of many is a prediction. A state's shares are as the DFT code divides it among the atoms, and another division would give other shares.", "zero_of_the_shifts": "The blank only adds HfO₂ to HfO₂, which should shift nothing, yet its vacuum step lies 0.26 ± 0.05 V from that of the stack with no layer, for an unknown cause. So the zero of these shifts is unsure by about that much, and those from the blank were mostly more negative than the measured ones.", "r2SCAN": {"vacuum_step_hafnia_less_silica_eV": -1.442, "slab_gap_eV": 1.625, "highest_filled_state_shares": {"O": 0.95, "Si": 0.0, "Hf": 0.04, "Tc": 0.0, "Na": 0.0}, "lowest_empty_state_shares": {"O": 0.46, "Si": 0.0, "Hf": 0.03, "Tc": 0.5, "Na": 0.0}, "threshold_shift_V": -0.203, "largest_force_left_eV_per_angstrom": 0.298, "dopants": {"Na": {"effective_coordination_number": 4.61, "oxygen_bond_angstrom": 2.405, "share_of_its_oxygens_on_Si": 0.0, "share_of_its_oxygens_on_Hf": 0.5}, "Tc": {"effective_coordination_number": 4.05, "oxygen_bond_angstrom": 1.733, "share_of_its_oxygens_on_Si": 0.0, "share_of_its_oxygens_on_Hf": 0.54}}, "Si_O_Si_bridges": 48, "oxygens_on_one_Si": 0, "O_O_bonds": 0}, "structure_from_the_learned_potentials": {"cell_angstrom": [10.5, 10.5, 31.0], "elements": "O Si Si O O Si Si O O Si O O Si O O O O O Si O O O O O O O O O Si O O Si O O O Si Si O O O Si O O O Si O O Si O O Si Si Si O Si O O O O Si O O Si Si Si O Si Si O O O O O O Hf O Hf Hf O O O O Hf Hf O Hf O O O O O O Hf Hf O O Hf Hf O O Hf O O Hf Hf O O O O Hf Hf O O Hf O O Hf O O O O O Hf O O Hf O Hf O Hf O O O O Hf O O O Hf O O O O Hf O O O O O O O Tc O Na O O O O Tc O Tc O O Tc Na Tc O O O O Tc O O O", "tags": "011101000001011010001111010101010000000011110111101000111001010111011001112211222121221112221211221122122221111211211122121212111222221211221121111111111111111111111111111111", "positions_angstrom": [[0.079, 10.281, 7.495], [7.517, 2.779, 11.378], [6.997, 5.55, 10.573], [8.685, 1.855, 12.034], [1.404, 2.57, 7.291], [6.48, 3.214, 8.871], [5.028, 10.358, 6.859], [2.867, 2.865, 5.181], [10.083, 4.404, 7.515], [9.795, 4.608, 5.903], [2.537, 8.238, 8.263], [7.616, 2.499, 9.778], [1.362, 2.436, 5.67], [8.958, 8.535, 11.532], [4.513, 0.395, 10.808], [9.0, 10.304, 5.336], [7.81, 6.847, 10.041], [5.268, 10.115, 8.438], [1.043, 3.939, 8.091], [8.203, 4.44, 5.552], [8.652, 9.14, 8.962], [5.701, 6.162, 11.335], [0.745, 2.255, 11.765], [0.77, 7.527, 12.261], [4.459, 1.349, 6.556], [0.132, 10.315, 12.15], [0.972, 0.906, 5.279], [4.439, 8.224, 10.127], [0.024, 10.211, 5.857], [1.492, 4.779, 11.908], [4.045, 9.175, 6.326], [4.677, 2.026, 10.851], [6.815, 3.069, 7.335], [0.403, 8.743, 5.336], [2.076, 5.134, 7.696], [9.358, 0.05, 8.547], [3.682, 5.298, 7.918], [0.218, 3.483, 5.143], [10.279, 6.094, 5.453], [7.656, 1.917, 5.216], [4.337, 6.692, 10.65], [0.649, 8.901, 10.005], [7.721, 4.419, 11.527], [1.216, 3.573, 9.632], [0.621, 7.326, 6.076], [3.931, 5.605, 9.496], [3.277, 2.781, 11.252], [5.19, 9.653, 9.988], [6.662, 9.326, 10.585], [2.228, 7.192, 5.866], [0.046, 8.809, 11.537], [4.264, 2.882, 6.027], [7.805, 0.562, 6.081], [8.265, 0.832, 7.626], [10.078, 1.19, 11.445], [5.08, 2.538, 9.358], [6.523, 4.793, 9.221], [6.435, 10.212, 6.077], [4.238, 3.925, 7.284], [1.633, 6.35, 11.507], [4.31, 6.599, 7.164], [1.256, 6.47, 9.922], [3.308, 7.849, 6.875], [1.74, 3.352, 11.144], [1.137, 7.769, 8.94], [9.844, 0.881, 9.854], [7.058, 3.302, 5.764], [7.98, 8.448, 10.26], [3.189, 6.697, 11.782], [5.545, 3.432, 5.147], [0.199, 7.421, 7.661], [7.791, 9.506, 19.368], [9.695, 7.276, 22.202], [3.829, 2.647, 14.851], [4.156, 3.718, 24.331], [0.274, 3.72, 25.806], [5.516, 9.081, 21.724], [3.213, 5.361, 21.433], [5.571, 5.472, 23.849], [3.042, 5.467, 24.043], [2.716, 0.216, 25.854], [6.844, 6.695, 18.868], [6.82, 1.966, 25.432], [0.954, 8.607, 21.777], [8.293, 5.468, 24.044], [6.82, 8.966, 25.432], [9.728, 10.387, 17.476], [6.569, 0.333, 21.355], [4.222, 7.555, 17.997], [7.965, 7.216, 25.856], [5.525, 3.72, 25.804], [5.569, 1.97, 23.846], [3.32, 3.067, 18.764], [1.571, 8.965, 25.433], [8.193, 5.462, 20.884], [9.454, 3.772, 22.322], [1.57, 5.466, 25.434], [4.157, 7.218, 24.333], [1.434, 0.034, 21.932], [10.023, 9.04, 20.445], [1.57, 1.967, 25.432], [0.275, 0.22, 25.805], [5.106, 5.336, 20.287], [9.408, 3.717, 24.332], [9.407, 7.219, 24.332], [0.274, 7.222, 25.808], [0.32, 1.971, 23.848], [9.572, 1.46, 21.303], [3.647, 1.514, 17.404], [6.319, 5.548, 21.786], [0.041, 5.349, 21.681], [3.043, 8.966, 24.044], [9.149, 7.649, 18.037], [8.447, 3.155, 20.654], [7.966, 0.216, 25.854], [1.621, 4.03, 21.875], [5.094, 1.968, 21.637], [2.299, 8.432, 19.909], [2.715, 7.214, 25.856], [3.042, 1.969, 24.043], [4.318, 3.852, 22.295], [8.292, 8.968, 24.044], [0.723, 5.036, 18.559], [2.716, 3.716, 25.857], [10.247, 3.869, 19.868], [9.406, 0.218, 24.331], [4.254, 0.164, 22.265], [8.615, 7.439, 20.216], [1.756, 6.722, 21.873], [4.156, 0.218, 24.331], [5.524, 0.222, 25.805], [0.322, 5.472, 23.849], [8.293, 1.968, 24.042], [5.524, 7.221, 25.807], [9.629, 0.336, 19.624], [0.321, 8.971, 23.848], [6.713, 3.406, 21.621], [10.241, 8.344, 15.575], [6.821, 5.466, 25.433], [5.571, 8.97, 23.849], [4.459, 7.112, 22.179], [6.221, 0.339, 17.539], [7.966, 3.716, 25.856], [1.17, 1.923, 21.4], [2.34, 9.451, 17.303], [4.661, 4.369, 17.874], [10.432, 6.412, 19.872], [7.651, 8.984, 16.098], [2.55, 4.918, 19.569], [1.704, 0.982, 15.361], [6.698, 5.421, 16.58], [3.36, 1.222, 15.671], [5.41, 1.8, 19.574], [0.355, 1.808, 16.975], [0.983, 4.822, 14.76], [0.84, 1.31, 19.45], [9.821, 5.088, 17.025], [3.154, 2.223, 20.592], [2.632, 8.074, 18.232], [1.608, 6.779, 17.61], [6.266, 5.204, 18.188], [8.003, 1.538, 19.292], [7.332, 4.016, 18.792], [9.88, 4.613, 15.308], [3.029, 4.627, 15.724], [9.177, 8.84, 16.775], [5.189, 9.514, 19.678], [9.472, 2.961, 15.251], [5.968, 2.408, 11.815], [8.831, 5.522, 14.365], [6.413, 0.254, 19.194], [6.974, 7.64, 21.489], [1.779, 3.54, 17.578], [4.242, 10.419, 15.093]]}, "structure_after_r2SCAN": {"cell_angstrom": [10.5, 10.5, 31.0], "elements": "O Si Si O O Si Si O O Si O O Si O O O O O Si O O O O O O O O O Si O O Si O O O Si Si O O O Si O O O Si O O Si O O Si Si Si O Si O O O O Si O O Si Si Si O Si Si O O O O O O Hf O Hf Hf O O O O Hf Hf O Hf O O O O O O Hf Hf O O Hf Hf O O Hf O O Hf Hf O O O O Hf Hf O O Hf O O Hf O O O O O Hf O O Hf O Hf O Hf O O O O Hf O O O Hf O O O O Hf O O O O O O O Tc O Na O O O O Tc O Tc O O Tc Na Tc O O O O Tc O O O", "tags": "011101000001011010001111010101010000000011110111101000111001010111011001112211222121221112221211221122122221111211211122121212111222221211221121111111111111111111111111111111", "positions_angstrom": [[0.079, 10.281, 7.495], [7.512, 2.778, 11.377], [7.0, 5.551, 10.571], [8.68, 1.856, 12.031], [1.404, 2.57, 7.291], [6.475, 3.219, 8.869], [5.028, 10.358, 6.859], [2.867, 2.865, 5.181], [10.083, 4.404, 7.515], [9.795, 4.608, 5.903], [2.537, 8.238, 8.263], [7.606, 2.5, 9.778], [1.362, 2.436, 5.67], [8.968, 8.54, 11.524], [4.51, 0.395, 10.804], [9.0, 10.304, 5.336], [7.812, 6.848, 10.046], [5.268, 10.115, 8.438], [1.043, 3.939, 8.091], [8.203, 4.44, 5.552], [8.656, 9.138, 8.958], [5.702, 6.157, 11.335], [0.74, 2.26, 11.747], [0.802, 7.559, 12.252], [4.459, 1.349, 6.556], [0.122, 10.326, 12.149], [0.972, 0.906, 5.279], [4.444, 8.223, 10.125], [0.024, 10.211, 5.857], [1.479, 4.785, 11.91], [4.045, 9.175, 6.326], [4.672, 2.026, 10.844], [6.815, 3.069, 7.335], [0.403, 8.743, 5.336], [2.076, 5.134, 7.696], [9.358, 0.05, 8.547], [3.682, 5.298, 7.918], [0.218, 3.483, 5.143], [10.279, 6.094, 5.453], [7.656, 1.917, 5.216], [4.342, 6.691, 10.643], [0.647, 8.911, 9.996], [7.71, 4.417, 11.524], [1.226, 3.583, 9.631], [0.621, 7.326, 6.076], [3.934, 5.601, 9.495], [3.278, 2.786, 11.263], [5.192, 9.654, 9.986], [6.665, 9.327, 10.58], [2.228, 7.192, 5.866], [0.054, 8.822, 11.532], [4.264, 2.882, 6.027], [7.805, 0.562, 6.081], [8.265, 0.832, 7.626], [10.074, 1.198, 11.44], [5.074, 2.546, 9.355], [6.528, 4.798, 9.216], [6.435, 10.212, 6.077], [4.238, 3.925, 7.284], [1.636, 6.359, 11.509], [4.31, 6.599, 7.164], [1.266, 6.48, 9.924], [3.308, 7.849, 6.875], [1.739, 3.358, 11.144], [1.137, 7.774, 8.938], [9.839, 0.885, 9.851], [7.058, 3.302, 5.764], [7.984, 8.448, 10.258], [3.198, 6.688, 11.776], [5.545, 3.432, 5.147], [0.199, 7.421, 7.661], [7.626, 10.193, 19.062], [9.487, 7.932, 21.914], [4.241, 3.525, 14.615], [3.948, 4.354, 24.038], [0.066, 4.357, 25.513], [5.407, 9.808, 21.438], [2.969, 6.005, 21.136], [5.364, 6.109, 23.555], [2.834, 6.104, 23.75], [2.508, 0.853, 25.561], [6.699, 7.404, 18.701], [6.612, 2.603, 25.139], [0.741, 9.249, 21.496], [8.085, 6.104, 23.75], [6.613, 9.602, 25.139], [9.653, 10.98, 17.192], [6.426, 0.978, 21.123], [4.017, 7.972, 17.833], [7.757, 7.852, 25.562], [5.317, 4.357, 25.51], [5.361, 2.607, 23.553], [3.004, 3.689, 18.464], [1.363, 9.602, 25.14], [7.987, 6.117, 20.632], [9.232, 4.405, 22.03], [1.363, 6.103, 25.141], [3.949, 7.854, 24.04], [1.252, 0.664, 21.682], [9.83, 9.718, 20.16], [1.362, 2.603, 25.138], [0.067, 0.857, 25.512], [4.941, 6.008, 19.911], [9.2, 4.354, 24.038], [9.199, 7.856, 24.039], [0.066, 7.858, 25.515], [0.112, 2.608, 23.555], [9.405, 2.126, 20.997], [3.484, 2.224, 17.021], [6.093, 6.231, 21.521], [-0.195, 5.997, 21.388], [2.835, 9.603, 23.75], [8.926, 8.288, 17.711], [8.239, 3.829, 20.34], [7.758, 0.853, 25.561], [1.396, 4.671, 21.574], [4.896, 2.629, 21.351], [2.139, 9.113, 19.661], [2.507, 7.851, 25.563], [2.834, 2.606, 23.749], [4.135, 4.539, 21.985], [8.084, 9.604, 23.75], [0.487, 5.688, 18.243], [2.509, 4.353, 25.564], [9.979, 4.559, 19.539], [9.198, 0.855, 24.037], [4.073, 0.812, 21.965], [8.415, 8.091, 19.932], [1.536, 7.367, 21.589], [3.948, 0.855, 24.038], [5.316, 0.858, 25.511], [0.114, 6.108, 23.556], [8.085, 2.605, 23.749], [5.316, 7.857, 25.514], [9.46, 1.017, 19.315], [0.113, 9.607, 23.554], [6.489, 4.066, 21.29], [10.099, 8.953, 15.268], [6.613, 6.103, 25.14], [5.363, 9.607, 23.556], [4.274, 7.647, 21.881], [6.113, 1.012, 17.205], [7.759, 4.353, 25.563], [0.99, 2.54, 21.154], [2.396, 10.093, 17.042], [4.399, 4.877, 17.695], [10.204, 7.078, 19.582], [7.536, 9.704, 15.736], [2.293, 5.589, 19.273], [2.13, 1.725, 14.628], [5.983, 6.338, 16.434], [3.676, 2.047, 15.25], [5.247, 2.388, 19.295], [0.743, 2.036, 16.565], [1.548, 5.691, 14.748], [0.712, 1.947, 19.183], [9.805, 5.736, 16.522], [2.995, 2.874, 20.338], [2.496, 8.71, 18.004], [1.333, 7.562, 17.404], [5.903, 5.964, 18.086], [7.82, 2.211, 18.992], [7.076, 4.766, 18.425], [10.429, 5.161, 14.949], [3.857, 5.653, 15.384], [9.029, 9.471, 16.452], [5.038, 10.166, 19.37], [10.3, 3.471, 14.886], [5.962, 2.402, 11.809], [9.459, 5.811, 13.755], [6.235, 0.907, 18.861], [6.781, 8.289, 21.248], [1.433, 4.108, 17.367], [4.707, 11.301, 14.812]]}, "run_times": ["melt and quench of 2 cells with the learned potential PET-MAD, 64 runs (174 atoms): 2,402 to 5,936 s each on 4 vCPUs (AMD EPYC, Intel Xeon).", "r²SCAN relaxation, 128 runs (174 atoms): 200 to 1,229 s each on 16 vCPUs (AMD EPYC, Intel Xeon).", "HSE06 single point, 3 runs (174 atoms): 1,116 to 1,695 s each on 16 vCPUs (Intel Xeon)."]}